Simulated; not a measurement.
{"formula": "C5H5AgClN3O3", "space_group": "P2_12_12", "property": "point defect", "of": {"defect": "H vacancy", "site": ["H", "4c", 0.2599, 0.5314, 0.698]}, "method": {"name": "HSE06 supercell at one k-point, with the atoms held where r²SCAN+rVV10 left them after a search in PBEsol, and corrected for its size", "program": "VASP 6.6.1, with our DFT code for the band gap and the permittivities, and pydefect 0.10.1 for the correction"}, "notes": ["Charges from +3 to −3 were calculated, in a supercell of 144 atoms whose images lie 11.2 Å apart. There, at one mean-value k-point, away from Γ, VASP relaxed 15 defect structures with PBEsol, and then, with r²SCAN+rVV10, the best at each charge that the defect held. A relaxation stops, often at its first step in the second functional, once it is predicted to gain under 4 meV more in the first or 8 meV in the second, and that gain is counted. One that runs out of steps may have up to 50 meV left. The size correction (after Kumagai and Oba) uses a static permittivity taken as 4.1 to 4.6 by axis. In our DFT code's perturbation theory with r²SCAN a polar vibration is too near zero in frequency to fix the permittivity, and that vibration is taken as real and very soft. Of three sites it is on the one that is lowest at a charge of −1, by 1.35 and 1.56 eV in PBEsol. Its other charges were started only there, and on another site its levels may differ. Of the five sites that H has, only three were calculated.", "Only the nearest neighbours are listed, so longer bonds may be left out.", "The remaining notes are on the crystal's structure and ground state.", "r²SCAN+rVV10 puts Cu's and Ag's filled d levels too high, so such a compound's gap is typically 0.6 to 1.1 eV too narrow, and can close."], "caution": "Some of these results are doubtful; see the notes after them.", "values": {"host_band_gap_eV": 3.72, "stable_charges": [0, -1], "transition_levels": [{"charges": "0/-1", "above_valence_band_eV": 1.78, "below_conduction_band_eV": 1.94}]}, "structure": {"cell": {"a": 7.677, "b": 13.062, "c": 8.171}, "sites": [["Ag", "4c", 0.1007, 0.2337, 0.2965], ["C", "4c", 0.085, 0.6528, 0.009], ["C", "4c", 0.1618, 0.5817, 0.2548], ["C", "4c", 0.1869, 0.5847, 0.9178], ["C", "4c", 0.2238, 0.0101, 0.9927], ["C", "4c", 0.2357, 0.0094, 0.8235], ["O", "4c", 0.1268, 0.3969, 0.5315], ["O", "4c", 0.1245, 0.9058, 0.3423], ["O", "4c", 0.1791, 0.7773, 0.5021], ["N", "4c", 0.0718, 0.6521, 0.1702], ["N", "4c", 0.2061, 0.5954, 0.7494], ["N", "4c", 0.2272, 0.86, 0.4376], ["H", "4c", 0.0949, 0.6162, 0.6902], ["H", "4c", 0.1461, 0.5834, 0.3861], ["H", "4c", 0.1465, 0.9537, 0.0575], ["H", "4c", 0.1678, 0.9517, 0.7526], ["H", "4c", 0.2599, 0.5314, 0.698], ["Cl", "4c", 0.0298, 0.2536, 0.9042]], "relaxed_in": "r²SCAN+rVV10", "starting_structure": "a measured one from the Crystallography Open Database"}, "ground_state": {"method": "r²SCAN+rVV10", "program": "our DFT code", "energy_above_hull_meV_per_atom": 459, "magnetic_order": "none"}, "notes_on_the_results": {"notes": ["VASP then ran HSE06 on three of the defect's structures and on the perfect cell, with the atoms held. Those are the states that were stable in r²SCAN or might become so, and the hybrid hasn't tested any other charge. The valence-band top is the perfect cell's highest level, moved by r²SCAN's step from its k-point to the true top, and the gap of 3.7 eV is HSE06's by our DFT code.", "As the Fermi level rises through the gap, the defect's charge goes from 0 to −1. (0/−1) lies 1.78 eV above the valence-band top and 1.94 eV below the conduction-band bottom. No positive state was found to be stable in the gap (though the crossing (+1/0) lies only 0.30 eV inside the valence band).", "Counting from the valence-band top, the study from r²SCAN+rVV10's energies, in the same gap, has (0/−1) at 1.81 eV.", "At a charge of −1, one O atom nearby moves 1.1 Å, and then has 1 N at 1.24 Å, while one other O atom moves 0.7 Å away from the site. At a charge of 0, with one unpaired electron and 32% of the atoms' spin on one N, one O atom nearby moves 1.1 Å, and then has 1 N at 1.25 Å, while 2 other O atoms move 0.6 to 0.7 Å.", "At a charge of 0, HSE06 leaves a force of 0.8 eV/Å, net of any in the perfect cell, on an atom, so that state might gain up to some tenths of an eV by relaxing.", "HSE06 often makes so wide a gap too narrow, by a few tenths of an eV or, in the widest, by over 2 eV, so levels may lie further from one edge or both than is given, and one just inside the true gap may be missed.", "The remaining notes are on the crystal's structure and ground state.", "Its volume ends 5% smaller than in the measured structure from which it began. The calculation leaves out thermal and zero-point expansion."], "on_the_method": {"known_error": "This sort of defect wasn't checked systematically, but donors' levels deeper than 0.1 eV were 0.3 eV from measured ones on average, and anion vacancies' 0.5 eV."}}, "run_times": {"this_property": ["Our DFT code, r²SCAN single point, 2 runs (72 atoms): 15 s (18 k-points) and 33 s (75 k-points) on 16 vCPUs (AMD EPYC).", "Our DFT code, r²SCAN single point with band energies, 4 runs (72 atoms): from 19 s (18 k-points, bands at 7 k-points) to 28 s (18 k-points, bands at 20 k-points) on 16 vCPUs (AMD EPYC), summing to 1.7 min.", "Our DFT code, HSE06 single point with band energies (72 atoms, 8 k-points, bands at 3 k-points): 4.2 min on 32 vCPUs (AMD EPYC).", "Our DFT code, r²SCAN DFPT Γ-point phonons, permittivity and Born charges with their ground state (72 atoms, 18 k-points, further k-points of its own for the field's response): 9.2 min on 16 vCPUs (AMD EPYC).", "pydefect, finite-size charge corrections, 16 runs: 2 to 3 s each on 4 vCPUs, summing to 42 s.", "Its runs, timed or not, include those on the perfect crystal, and the semilocal search for the defect's structures."]}}